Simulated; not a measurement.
{"property": "formation energy and charge levels of a defect in a 2D semiconductor or insulator", "host": "monolayer WS₂ (2H)", "formula": "WS2", "defect": "Ir on a site of W", "symbol": "Ir_W", "series": ["Atoms on a site of W, in monolayer WS₂, with what is put in changing", "Monolayers with Ir on the site of a cation, with the host changing"], "method": "Plane-wave PAW DFT in our DFT code, on a free-standing monolayer that repeats only in its plane, with no symmetry and no vibrations. r²SCAN+rVV10 made 84 rough relaxations in a cell of 48 sites at one k-point, from different sites, remade bonds, random moves and net spins, and from the lowest neutral shapes among 120 relaxations in the learned potential PET-MAD and in another. r²SCAN+rVV10 relaxed the lowest few at each charge in the main cell of 108 sites at Γ, and HSE06, which has no dispersion here, relaxed the lowest few of those, and each charge's shape at the next. r²SCAN+rVV10 also tried HSE06's lowest. rev-vdW-DF2 relaxed only r²SCAN+rVV10's lowest, or failing that HSE06's. Each of these three functionals has its own lattice, which is held. Forces were brought under 0.025 eV/Å. The charges from −2 to +2 were tried. The screened hybrid is a single point on HSE06's structure. It is r²SCAN with a share of exact exchange that follows the sheet's calculated screening, from 7% at short range to 100% at long range. Spin–orbit coupling is only in the values that name it, which are single points with any moment along the normal. Each listed charge's lowest state in the main cell was tested by our DFT code's search for lower electronic states. A charged cell is corrected to a lone defect by our own form of the dielectric-slab correction (after Komsa and others, Phys. Rev. X 4, 031044), with r²SCAN+rVV10's static polarisabilities and the far atoms' potentials.", "lab_check_and_known_error": "This kind missed its lab check for levels, sites and ionisation energies, and passed it for the type of doping. The levels were measured by tunnelling in Mo and W dichalcogenides on substrates, while these sheets are free, and are themselves uncertain by 0.1 to 0.35 eV. With spin–orbit shifts added, HSE06's one-electron levels missed 21 measured depths by 0.30 eV on average (14% of the gap, against a mark of 10%), mostly by being shallower, and ordered 87% of clearly different pairs rightly. Its charge transition levels missed 12 by 0.29 eV (15%), the screened hybrid's by 0.27 (14%), and both ordered only 55% rightly. HSE06 had the measured type of doping in 24 of 26 cases, and the site, shape or spin in 10 of 14, some of them measured on thicker crystals, and two hosts' ionisation energies missed by 3% on average. Before doubtful measurements were set aside those were 25 of 29, 10 of 15 and, for three hosts, 6%. No formation energy was checked against a measurement. In r²SCAN+rVV10, and mostly in Mo and W dichalcogenides, a cell about twice as large moved formation energies and levels by 0.02 eV on average (under 1% of the mean energy or gap), though a shallow carrier's can move by 0.2. In that functional VASP repeated 49 formation energies to 0.02 eV on average (0.7% of their mean size), and 99 levels to under 0.01 eV (0.3% of the gap). In 59 cases from across this kind, a search with three times the starts found an HSE06 state that was over 0.1 eV lower (4% of a typical gap) at 10 of 195 charges, by up to 0.85 eV, though at none in a Mo or W dichalcogenide.", "definitions": "A defect counts as named while its guests stay near their sites and no other atom leaves its own by most of a bond. Other defects of the same atoms, such as swaps, weren't searched in full. Charge transition levels are thermodynamic, between the lowest shapes and spins found at each charge, and include the weakly screened energy of charging a sheet in vacuum. Of the band gaps, only the screened hybrid's and G₀W₀'s have that energy too, so a level just beyond another method's edge (a negative depth) can be inside a free sheet's gap. The screened hybrid's depths can be a few tenths of an eV too large, as its gap is mostly wider than G₀W₀'s and lacks spin–orbit coupling. A substrate or a dielectric would narrow the gap, and make donors and acceptors shallower. A carrier spreads over the cell if its mean weight on the outer half of the atoms is over 60% of that on all. A charge that is only such a carrier isn't counted, and a method that doesn't hold a charge has no value for its levels. A defect that is positive at mid-gap acts as a donor, and one that is negative as an acceptor, while a neutral one may still be a deep trap. There two charges are given where a level lies within 0.1 eV, and a neutral defect's spread carrier counts as given up. The screening length is 2π times the in-plane polarisability. One-electron levels are Kohn–Sham eigenvalues above that method's valence band, aligned by the far atoms with no charge correction. They're among the ten bands on either side of the last filled one, less those that spread over the cell. Without spin or spin–orbit coupling each holds two electrons. HSE06's solid reservoirs have r²SCAN+rVV10's cells, which are scaled to its own minimum unless they hold layers, chains or molecules. In a limit that is rich in one of the host's elements, the monolayer sets the other's, and no further compound is considered. A method in which the monolayer is unstable against its elements has no such limits. Heights count from the bent sheet, and nearest atoms are in Å from the defect's middle, with z along the normal. Moments are Hirshfeld's. A small v is a vacancy.", "notes": ["HSE06 suits metals poorly, so its formation energies that rest on metallic Ir are less sure, though the levels don't rest on that. In HSE06, r²SCAN+rVV10 and rev-vdW-DF2 that metal has a cohesion of about 6.4, 7.6 and 7.7 eV an atom.", "In HSE06 the level to the charge -2 lies well inside the conduction band, and isn't listed.", "In the screened hybrid the charge +2 is stable over less than 0.15 eV, which is within the method's error."], "host_values": {"lattice_constants_Å": {"HSE06": [3.159], "r²SCAN+rVV10": [3.17], "rev-vdW-DF2": [3.173]}, "bonds_in_HSE06_Å": {"W–S": [2.4]}, "band_gap_eV": {"HSE06": 2.36, "screened hybrid": 2.93, "r²SCAN+rVV10": 1.97, "rev-vdW-DF2": 1.86, "r²SCAN+rVV10 with spin–orbit coupling": 1.71, "G₀W₀ from r²SCAN, on HSE06's structure": 2.7}, "valence_band_from_the_vacuum_eV": {"HSE06": -6.11, "screened hybrid": -6.43, "r²SCAN+rVV10": -5.95, "rev-vdW-DF2": -5.93, "r²SCAN+rVV10 with spin–orbit coupling": -5.72}, "static_screening_length_in_r²SCAN+rVV10_Å": 37.7, "formation_energy_eV_per_formula_unit": {"HSE06": -2.74, "r²SCAN+rVV10": -2.55, "rev-vdW-DF2": -2.49}}, "formation_energy_when_neutral_eV": {"from fcc Ir and bcc W": {"HSE06": 4.19, "r²SCAN+rVV10": 4.21, "rev-vdW-DF2": 4.15}, "on the two limits": "They are lower bounds, since a guest's own compounds with the host's elements may form first, which can raise them by several eV.", "W-rich, with Ir from fcc Ir": {"HSE06": 4.19, "r²SCAN+rVV10": 4.21, "rev-vdW-DF2": 4.15}, "S-rich, with Ir from fcc Ir": {"HSE06": 1.44, "r²SCAN+rVV10": 1.66, "rev-vdW-DF2": 1.66}}, "charge_with_the_Fermi_level_at_mid_gap": {"HSE06": "0", "screened hybrid": "0", "r²SCAN+rVV10": "0", "rev-vdW-DF2": "0"}, "charges_stable_within_the_gap": {"HSE06": [1, 0, -1], "screened hybrid": [2, 1, 0, -1]}, "charge_transition_levels": [{"transition": "(+2/+1)", "from_the_vacuum_eV": {"HSE06": -6.39, "screened hybrid": -6.36, "r²SCAN+rVV10": -6.35, "rev-vdW-DF2": -6.45, "r²SCAN+rVV10 with spin–orbit coupling": -6.35}, "above_the_valence_band_eV": {"HSE06": -0.27, "screened hybrid": 0.07, "r²SCAN+rVV10": -0.39, "rev-vdW-DF2": -0.52, "r²SCAN+rVV10 with spin–orbit coupling": -0.63}, "below_the_conduction_band_eV": {"HSE06": 2.63, "screened hybrid": 2.86, "r²SCAN+rVV10": 2.37, "rev-vdW-DF2": 2.38, "r²SCAN+rVV10 with spin–orbit coupling": 2.34}}, {"transition": "(+1/0)", "from_the_vacuum_eV": {"HSE06": -5.34, "screened hybrid": -5.41, "r²SCAN+rVV10": -5.42, "rev-vdW-DF2": -5.4, "r²SCAN+rVV10 with spin–orbit coupling": -5.42}, "above_the_valence_band_eV": {"HSE06": 0.77, "screened hybrid": 1.02, "r²SCAN+rVV10": 0.53, "rev-vdW-DF2": 0.53, "r²SCAN+rVV10 with spin–orbit coupling": 0.31}, "below_the_conduction_band_eV": {"HSE06": 1.59, "screened hybrid": 1.9, "r²SCAN+rVV10": 1.45, "rev-vdW-DF2": 1.33, "r²SCAN+rVV10 with spin–orbit coupling": 1.4}}, {"transition": "(0/-1)", "from_the_vacuum_eV": {"HSE06": -4.5, "screened hybrid": -4.5, "r²SCAN+rVV10": -4.52, "rev-vdW-DF2": -4.62, "r²SCAN+rVV10 with spin–orbit coupling": -4.52}, "above_the_valence_band_eV": {"HSE06": 1.61, "screened hybrid": 1.93, "r²SCAN+rVV10": 1.43, "rev-vdW-DF2": 1.3, "r²SCAN+rVV10 with spin–orbit coupling": 1.2}, "below_the_conduction_band_eV": {"HSE06": 0.75, "screened hybrid": 1.0, "r²SCAN+rVV10": 0.54, "rev-vdW-DF2": 0.56, "r²SCAN+rVV10 with spin–orbit coupling": 0.51}}], "agreement_of_the_methods": "HSE06, r²SCAN+rVV10 and rev-vdW-DF2 agree on the sign of the formation energy from the elements, and span 0.06 eV, or 1% of the largest. HSE06, screened hybrid, r²SCAN+rVV10 and rev-vdW-DF2 agree on its charge at mid-gap. From the vacuum, the 4 functionals' (+2/+1) levels span 0.10 eV, or 4% of HSE06's gap. From the vacuum, the 4 functionals' (+1/0) levels span 0.08 eV, or 3% of HSE06's gap. From the vacuum, the 4 functionals' (0/-1) levels span 0.12 eV, or 5% of HSE06's gap.", "states": [{"charge": 2, "method": "HSE06", "net_spin_μB": 1, "structure": "One Ir lies 0.19 Å sideways from a site of W, with 6 S at 2.34 (×2) and 2.40 (×4) Å and 6 W at 3.04 (×2), 3.17 (×2) and 3.40 (×2) Å.", "largest_moments_μB": ["W 0.33", "W 0.33", "Ir 0.12"], "Bader_charges_e": ["Ir +0.32"], "one_electron_levels_in_the_gap_eV": {"HSE06": ["0.15: up, filled, 56% on W, 35% on S, 9% on Ir", "1.40: up, empty, 52% on W, 33% on S, 15% on Ir", "1.55: up, empty, 42% on W, 41% on S, 17% on Ir", "1.70: up, empty, 63% on S, 31% on Ir, 6% on W", "2.17: up, empty, 60% on S, 32% on Ir, 7% on W", "1.23: down, empty, 54% on W, 35% on S, 11% on Ir", "1.43: down, empty, 54% on W, 32% on S, 14% on Ir", "1.62: down, empty, 42% on S, 39% on W, 19% on Ir", "1.75: down, empty, 63% on S, 31% on Ir, 6% on W", "2.23: down, empty, 61% on S, 32% on Ir, 8% on W"], "r²SCAN+rVV10 with spin–orbit coupling": ["0.04: filled", "0.56: empty", "0.66 (×2): empty", "0.92: empty", "0.99 (×2): empty", "1.03: empty", "1.43: empty", "1.47: empty", "1.67: empty"]}, "charge_correction_eV": 3.12, "nearest_atoms": ["Ir 0.00 0.00 0.00", "S -1.51 -1.10 1.50", "S 1.51 -1.10 1.50", "S 1.51 -1.10 -1.50", "S -1.51 -1.10 -1.50", "S 0.00 1.73 1.57", "S 0.00 1.73 -1.57", "W 1.57 2.60 0.00", "W -1.57 2.60 0.00", "W 3.16 -0.20 0.00", "W -3.16 -0.20 0.00", "W 1.58 -3.01 0.00", "W -1.58 -3.01 0.00"]}, {"charge": 1, "method": "HSE06", "net_spin_μB": 0, "structure": "One Ir lies 0.30 Å sideways from a site of W, with 6 S at 2.32 (×2) and 2.39 (×4) Å and 6 W at 2.96 (×2), 3.15 (×2) and 3.51 (×2) Å.", "Bader_charges_e": ["Ir +0.32"], "one_electron_levels_in_the_gap_eV": {"HSE06": ["0.45: filled, 59% on W, 34% on S, 7% on Ir", "1.61: empty, 53% on W, 32% on S, 15% on Ir", "1.87: empty, 64% on S, 29% on Ir, 7% on W", "1.93: empty, 43% on S, 40% on W, 16% on Ir"], "r²SCAN+rVV10 with spin–orbit coupling": ["0.33 (×2): filled", "0.84 (×2): empty", "1.15 (×2): empty", "1.25 (×2): empty", "1.69 (×2): empty"]}, "charge_correction_eV": 0.8, "nearest_atoms": ["Ir 0.00 0.00 0.00", "S 1.45 -1.21 -1.47", "S -1.45 -1.21 -1.47", "S 1.45 -1.21 1.47", "S -1.45 -1.21 1.47", "S 0.00 1.69 1.60", "S 0.00 1.68 -1.60", "W -1.56 2.51 0.00", "W 1.56 2.51 0.00", "W 3.13 -0.32 0.00", "W -3.13 -0.32 0.00", "W 1.53 -3.16 0.00", "W -1.53 -3.16 0.00"], "next_states_found": [{"higher_by_eV": {"HSE06": 0.12}, "net_spin_μB": 0, "structure": "One Ir lies 0.27 Å along the normal and 0.30 Å sideways from a site of W, with 5 S at 2.30 (×2) and 2.38 (×3) Å and 6 W at 2.95 (×2), 3.19 (×2) and 3.47 (×2) Å. From it, that site's other neighbours are 1 S at 3.23 Å."}, {"higher_by_eV": {"HSE06": 0.19}, "net_spin_μB": 2, "structure": "One Ir lies 0.12 Å along the normal and 0.28 Å sideways from a site of W, with 6 S at 2.30, 2.32, 2.36, 2.41, 2.44 and 2.78 Å and 6 W at 2.94, 3.03, 3.05, 3.28, 3.40 and 3.52 Å."}]}, {"charge": 0, "method": "HSE06", "net_spin_μB": 1, "structure": "One Ir lies 0.26 Å along the normal and 0.44 Å sideways from a site of W, with 5 S at 2.28, 2.31 (×2) and 2.40 (×2) Å and 5 W at 2.82, 2.90, 3.04, 3.41 and 3.48 Å. From it, that site's other neighbours are 1 S at 3.27 Å.", "largest_moments_μB": ["W 0.32", "W 0.32", "Ir 0.11", "S 0.06"], "Bader_charges_e": ["Ir +0.27"], "one_electron_levels_in_the_gap_eV": {"HSE06": ["0.35: up, filled, 69% on S, 16% on W, 15% on Ir", "0.57: up, filled, 52% on W, 38% on S, 10% on Ir", "1.89: up, empty, 54% on W, 34% on S, 13% on Ir", "2.26: up, empty, 58% on W, 33% on S, 10% on Ir", "0.39: down, filled, 70% on S, 15% on Ir, 15% on W", "1.59: down, empty, 54% on W, 37% on S, 9% on Ir", "1.97: down, empty, 56% on W, 32% on S, 12% on Ir"], "r²SCAN+rVV10 with spin–orbit coupling": ["0.23: filled", "0.26: filled", "0.44: filled", "0.93: empty", "1.21: empty", "1.29: empty", "1.62: empty", "1.69: empty"]}, "nearest_atoms": ["Ir 0.00 0.00 -0.28", "S -1.76 -1.26 -1.32", "S 1.18 -1.24 1.40", "S -0.27 1.72 -1.76", "S -0.23 1.54 1.43", "S 1.34 -1.32 -1.65", "S -2.07 -1.43 1.81", "W 1.31 2.49 -0.12", "W 2.88 -0.36 -0.08", "W -1.81 2.43 -0.05", "W -3.43 -0.41 0.14", "W 1.31 -3.14 -0.01", "W -1.90 -3.14 0.15", "S 2.91 1.50 -1.64", "S 2.86 1.49 1.46"], "next_states_found": [{"higher_by_eV": {"HSE06": 0.13}, "net_spin_μB": 1, "structure": "One Ir lies 0.10 Å along the normal and 0.40 Å sideways from a site of W, with 6 S at 2.30 (×2), 2.36, 2.42 (×2) and 2.80 Å and 5 W at 2.85, 2.95, 3.02, 3.28 and 3.52 Å."}, {"higher_by_eV": {"HSE06": 0.23}, "net_spin_μB": 1, "structure": "One Ir lies 0.29 Å sideways from a site of W, with 6 S at 2.34 (×2), 2.37 (×2) and 2.40 (×2) Å and 6 W at 2.92, 3.06 (×2), 3.31, 3.45 and 3.51 Å."}]}, {"charge": -1, "method": "HSE06", "net_spin_μB": 0, "structure": "One Ir lies 0.25 Å along the normal and 0.54 Å sideways from a site of W, with 5 S at 2.29 (×2), 2.32, 2.36 and 2.41 Å and 5 W at 2.76, 2.87, 2.99, 3.49 and 3.52 Å. From it, that site's other neighbours are 1 S at 3.29 Å.", "Bader_charges_e": ["Ir +0.27"], "one_electron_levels_in_the_gap_eV": {"HSE06": ["0.52: filled, 72% on S, 15% on W, 14% on Ir", "0.88: filled, 57% on W, 36% on S, 7% on Ir", "2.10: empty, 57% on W, 33% on S, 10% on Ir"], "r²SCAN+rVV10 with spin–orbit coupling": ["0.37 (×2): filled", "0.71 (×2): filled", "1.41 (×2): empty"]}, "charge_correction_eV": 0.79, "nearest_atoms": ["Ir 0.00 0.00 0.27", "S 1.72 -1.35 1.29", "S -1.07 -1.32 -1.37", "S 0.30 1.69 1.79", "S 0.25 1.51 -1.44", "S -1.26 -1.41 1.63", "S 2.05 -1.53 -1.79", "W -1.28 2.44 0.13", "W -2.82 -0.46 0.08", "W 1.82 2.36 0.06", "W 3.42 -0.53 -0.14", "W -1.23 -3.29 0.01", "W 1.88 -3.28 -0.14", "S -2.87 1.40 1.64", "S -2.82 1.40 -1.45"], "next_states_found": [{"higher_by_eV": {"HSE06": 0.2}, "net_spin_μB": 0, "structure": "One Ir lies 0.26 Å along the normal and 0.56 Å sideways from a site of W, with 5 S at 2.30 (×2), 2.35 (×2) and 2.44 Å and 4 W at 2.75 (×2) and 3.29 (×2) Å. From it, that site's other neighbours are 1 S at 3.33 Å. Its moments are opposed (a broken-symmetry state), so this isn't a true gap between multiplets."}, {"higher_by_eV": {"HSE06": 0.27}, "net_spin_μB": 2, "structure": "One Ir lies 0.27 Å along the normal and 0.52 Å sideways from a site of W, with 5 S at 2.30 (×2), 2.35 (×2) and 2.43 Å and 4 W at 2.79 (×2) and 3.29 (×2) Å. From it, that site's other neighbours are 1 S at 3.31 Å."}]}], "lowest_neutral_shapes_of_the_search": [{"method": "r²SCAN+rVV10, roughly, in the small cell", "above_the_lowest_eV": 0.0, "net_spin_μB": 1, "structure": "One Ir lies 0.27 Å along the normal and 0.44 Å sideways from a site of W, with 5 S at 2.29, 2.33 (×2) and 2.41 (×2) Å and 5 W at 2.82, 2.90, 3.07, 3.40 and 3.51 Å. From it, that site's other neighbours are 1 S at 3.27 Å."}, {"method": "r²SCAN+rVV10, roughly, in the small cell", "above_the_lowest_eV": 0.18, "net_spin_μB": 1, "structure": "One Ir lies 0.10 Å along the normal and 0.41 Å sideways from a site of W, with 6 S at 2.30 (×2), 2.38, 2.43, 2.45 and 2.81 Å and 5 W at 2.83, 2.96, 3.00, 3.34 and 3.52 Å."}, {"method": "r²SCAN+rVV10, roughly, in the small cell", "above_the_lowest_eV": 0.33, "net_spin_μB": 3, "structure": "One Ir lies 0.36 Å sideways from a site of W, with 6 S at 2.35 (×3), 2.36, 2.58 and 2.74 Å and 6 W at 2.88 (×2), 3.25, 3.27, 3.51 and 3.53 Å."}], "run_times": ["r²SCAN+rVV10 single point in our DFT code (48 atoms): 13 s on 4 vCPUs (AMD EPYC).", "r²SCAN+rVV10 rough relaxations of the search, up to eight in turn, in our DFT code, 18 runs (48 atoms): 62 to 1,337 s each on 4 vCPUs (AMD EPYC, Intel Xeon).", "relaxations with a learned potential, and not DFT (48 atoms): 9 s on one shared H100.", "relaxations with the learned potential PET-MAD, and not DFT (48 atoms): 132 s on 16 vCPUs (AMD EPYC).", "r²SCAN+rVV10 single point in our DFT code, 7 runs (108 atoms): 25 to 95 s each on 16 vCPUs (AMD EPYC, Intel Xeon).", "r²SCAN+rVV10 relaxation in our DFT code, 13 runs (108 atoms): 59 to 603 s each on 16 vCPUs (AMD EPYC, Intel Xeon).", "HSE06 single point in our DFT code (108 atoms): 15 s on one H200.", "HSE06 relaxation in our DFT code, 19 runs (108 atoms): 11 to 23 s each on one H200.", "HSE06 search for a lower electronic state in our DFT code, 5 runs (108 atoms): 25 to 42 s each on one H200.", "r²SCAN+rVV10 search for a lower electronic state in our DFT code, 6 runs (108 atoms): 298 to 817 s each on 16 vCPUs (AMD EPYC, Intel Xeon).", "screened hybrid single point in our DFT code (108 atoms): 26 s on one H100.", "screened hybrid single point with a search for a lower electronic state in our DFT code, 5 runs (108 atoms): 43 to 117 s each on one H200.", "rev-vdW-DF2 single point in our DFT code (108 atoms): 19 s on 16 vCPUs (AMD EPYC).", "rev-vdW-DF2 relaxation with a search for a lower electronic state in our DFT code, 5 runs (108 atoms): 60 to 237 s each on 16 vCPUs (AMD EPYC, Intel Xeon).", "r²SCAN+rVV10 spin–orbit single point in our DFT code (108 atoms): 12 s on one H200.", "r²SCAN+rVV10 spin–orbit single point with a search for a lower electronic state in our DFT code, 5 runs (108 atoms): 17 to 33 s each on one H200."]}